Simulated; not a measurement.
{"formula": "Ir3Se8", "space_group": "R-3", "property": "surface energy and work function", "of": {"face": "(1 1 -2 0)", "terminations": ["IrSe2, with Se at 1.01 Å beneath it as cut", "Se, with Se at 0.13 Å and Ir2Se2 at 1.12 Å beneath it as cut"]}, "method": {"name": "r²SCAN on a slab", "program": "dft", "known_error": "In our r²SCAN tests, work functions were 0.2 eV too low on average and up to 0.7 (37 faces of 16 crystals), and five elements' mean surface energies within 21% of measurement; compounds' are untested."}, "notes": ["The surface stress is rough: in our test on one face of a metal, it went from 0.8 to 1.9 N/m with the mesh and the thickness.", "The cut breaks 7.8 Ir–Se (2.49 to 2.51 Å) and 2.0 Se–Se (2.46 Å) bonds per nm², for the two new faces together.", "The slab's two sides differ, so its energy and stress are their means, and any pair of numbers is in the order of the terminations.", "The slab is bare and stoichiometric. A learned potential (PET-OMat) chose its cut and starting positions, from which r²SCAN relaxed it, with its middle held. A reconstruction may have been missed, and no other thickness was tried.", "The values leave out spin–orbit coupling."], "values": {"mean_surface_energy_J_per_m2": 0.81, "work_function_eV": [5.16, 5.37], "mean_tensile_surface_stress_averaged_over_directions_N_per_m": 0.7, "outer_atoms_move_out_from_slab_middle_A": [{"Se": -0.08, "Ir": -0.38}, {"Se": -0.02}]}, "structure": {"cell": {"a": 8.519, "c": 10.394}, "sites": [["Ir", "9d", 0.5, 0, 0.5], ["Se", "6c", 0, 0, 0.1264], ["Se", "18f", 0.0101, 0.2571, 0.3733]], "relaxed_in": "r²SCAN", "starting_structure": "a calculated one from the Materials Project", "slab": {"atoms": 33, "thickness_A": 12.8, "surface_cell": {"a": 6.02, "b": 8.5, "gamma": 90.2}}}, "ground_state": {"method": "r²SCAN", "program": "dft", "energy_above_hull_meV_per_atom": 0, "magnetic_order": "none"}, "notes_on_the_results": {"notes": ["Another cut of this face gives 0.77 J/m²."]}, "run_times": {"this_property": ["The learned potential PET-OMat, first guess at the structure, which DFT may not use (11 atoms): 9 s on 4 vCPUs (Intel Xeon).", "The learned potential PET-OMat, screening and relaxations of candidate slabs, 4 runs (at most 112 atoms): from 49 s (1 face) to 5.8 min (12 faces) on 16 vCPUs (AMD EPYC), summing to 9.8 min.", "r²SCAN relaxation in a fixed cell, 5 runs (cell with vacuum): from 60 s (22 atoms, 36 k-points, 6 steps) to 6.5 min (66 atoms, 18 k-points, 13 steps) on 16 vCPUs, summing to 14 min.", "r²SCAN single point, 10 runs: from 23 s (11 atoms, 891 k-points) to 4.8 min (33 atoms, 63 k-points, cell with vacuum) on 16 vCPUs, summing to 18 min.", "Together these used 11 vCPU-hours.", "These runs were for 5 cuts of its faces together."]}}